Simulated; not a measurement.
{"subject": "Ge with In on 1.85% of the Ge sites (8.1×10²⁰ cm⁻³)", "series": ["Dopants on 1.85% of the Ge sites of Ge (8.1×10²⁰ cm⁻³)", "In in Ge"], "host": {"name": "Ge", "space_group": "Fd-3m", "conventional_vectors_ang": {"a": [5.676, 0.0, 0.0], "b": [0.0, 5.676, 0.0], "c": [0.0, 0.0, 5.676]}, "about": "Its lattice was relaxed beforehand in our DFT code, with r²SCAN. Its conduction edge is taken at L, whose valleys hold nearly all of its electrons, though at this lattice most of these methods put the valley at Γ a little lower.", "conduction_edge_at": "L", "valence_edge_at": "Γ"}, "cell": {"about": "One neutral dopant in a periodic cell with the undoped lattice, so the dopants form an ordered array, all of them substitutional, with no pairs, clusters or compensating defects. It doesn't show whether so much can be dissolved, or how much of it would be active in a real sample. In particular, one neutral dopant can't form a negative DX centre by taking another's electron.", "formula": "Ge53In", "nearest_dopants_apart_ang": 12.0, "vectors_ang": [[0.0, 8.515, 8.515], [8.515, 0.0, 8.515], [8.515, 8.515, 0.0]]}, "structure": {"method": "r²SCAN in VASP 6.6.1 (our patched build), on a k-mesh of 3×3×3, through Γ, with our own optimiser. PBEsol first relaxed 6 starts with no symmetry in a cell of 64 atoms: the dopant on its site, with its neighbours moved out or in, with a bond broken in either of two ways, and shaken. r²SCAN then relaxed the lowest few there, each with the symmetry that it nearly had, and the best once more with no symmetry and a bond stretched. The lowest, and up to three others that might be lower at this concentration, were then relaxed in this cell. A form with less symmetry is taken only if it's lower by about 0.03 eV. In r²SCAN, a dopant whose valence differs from the replaced atom's began with a moment, and unless one is given lost it, or was lower without it. A hybrid's own relaxation, which wasn't run, might trap a carrier that this leaves free.", "site": "Ge site, beside 4 Ge", "point_group": "-43m", "keeps_the_site's_symmetry": true, "dopant's_move_ang": 0.0, "bonds_ang": ["Ge 2.549", "Ge 2.549", "Ge 2.549", "Ge 2.549"], "the_replaced_atom's_bonds_ang": ["Ge 2.458", "Ge 2.458", "Ge 2.458", "Ge 2.458"], "atoms_near_the_dopant_ang": ["In 0.000 0.000 0.000", "Ge -1.472 1.472 1.472", "Ge 1.472 -1.472 1.472", "Ge -1.472 -1.472 -1.472", "Ge 1.472 1.472 -1.472", "Ge 2.847 2.847 -0.014", "Ge -2.847 -2.847 -0.014", "Ge 2.847 -0.014 2.847", "Ge 0.014 -2.847 2.847", "Ge -2.847 -0.014 -2.847", "Ge 0.014 2.847 -2.847", "Ge -0.014 2.847 2.847", "Ge -2.847 0.014 2.847", "Ge -2.847 2.847 0.014", "Ge -0.014 -2.847 -2.847", "Ge 2.847 0.014 -2.847", "Ge 2.847 -2.847 0.014"]}, "lattice_strain": {"method": "r²SCAN in VASP 6.6.1 (our patched build): the doped cell's stress, less the undoped cell's and corrected for the plane waves' cutoff and the forces left on its atoms, over the host's stiffness. This is the strain that would free the cell, to first order, averaged over the dopant's orientations. It includes the free carriers' own effect. The bands below are at the undoped lattice, and the gap's further change is the undoped host's under this strain, in r²SCAN.", "known_error": "Against measured lattices, for 17 dopants in Si, Ge, diamond, GaAs, GaSb and two oxides, the median error in the strain over the dopants' density was 0.25 Å³, or 9%, with every sign right, which passed our check. In those oxides, Nb's in SrTiO₃ was 1% too large, and Sn's in In₂O₃ 37% too small. It has no layered host.", "mean_linear_strain_percent": 0.305, "linear_strain_over_the_dopants'_density_ang3": 3.77, "gap's_further_change_eV": -0.031}, "bands": {"method": "Each method is a self-consistent run in VASP 6.6.1 (our patched build) on the structure above, with a Gaussian smearing of 0.08 eV and no spin–orbit coupling. Our own script unfolds its orbitals by projecting them on the host's Bloch states. A doped cell's band edge is where most of the weight of the host's edge state has gone, so the dopant's own states may lie in the gap beyond it. Where the dopant splits degenerate states, an edge or valley is the mean of those that fold onto one k-point of the cell. Changes are from the same cell with no dopant, and an edge's own shift is against the mean potential at the cores of the host's atoms beyond the dopant's neighbours. A share on an atom is that of the weight within all the atoms' spheres. Carriers count as free where over half of their orbital (or 35%, if that gives a whole number of them) lies on the host's few states nearest the edge, or nearly all on its nearest dozen, and the edge itself holds some. Two filled orbitals that share one such state evenly count as one. The plane waves reach 330 eV, with the PAW files Ge_GW and In_d_GW. The undoped host's Fermi surface for that many carriers comes from fine k-meshes of its primitive cell, in the same method, at 0 K, and gives the rigid bands' values. The unfolded band's shift and slope at 4 pairs of k-points then give the values with the dopant, and those with the same carriers in a uniform background in its place. Those points lie away from the array's Bragg planes, on HSE06's surface for the nearest of 0.5, 1, 2 or 3 carriers in the cell. An ordered array also slows an orbital just by mixing in the host's states that it folds nearby, as a random alloy wouldn't. So the slope is divided by that which the same mixture of up to 14 of the nearest would have in the rigid bands. The Fermi level and the edges keep the array's repulsion between those states, except among nearly level ones, whose mean is taken. The optical mass is ne²/ε₀ωp², with ωp unscreened, so a measured plasma edge lies lower by about √ε∞. It has no enhancement by phonons. None of these functionals has the carriers' dynamical screening, which narrows a real doped crystal's gap, and only the hybrid has part of their exchange. The absorption edge is the lowest vertical transition that the carriers don't block, whether or not it's allowed, with no excitons or band tails. The band that holds no carriers is taken to shift as its edge does.", "known_error": "The masses missed our check against measured plasma energies: for 10 pairs of host and dopant, HSE06's median error was 32%, and the meta-GGAs' 19 to 34%. In HSE06, Mo in In₂O₃ got no mass, and counts as a miss. P in Ge was within 1%, Sn in In₂O₃ about 10% too light, C in GaAs 45% too heavy, and Nb in SrTiO₃ 65% too light. Two labs' masses for Al in ZnO themselves differ by a factor of 1.8. The rise of the absorption edge, or of the Fermi level over the valence edge, missed our check: for 10 donors in oxides and GaN, HSE06's was always above the measured one, by a median of 0.24 eV, or 82%, and the meta-GGAs' by 0.23 to 0.29 eV. It had the right order in 39 of the 41 pairs of one lab's samples that differ by over 0.05 eV. The gap's narrowing by carriers missed our check: for Si in β-Ga₂O₃ and Zn in GaAs, HSE06 gave only about 12% of that inferred from measurements, and the meta-GGAs about 5%. In our tests on F in ZnO and Al in Si, a cutoff of 620 eV with finer grids moved the meta-GGAs' change of gap, Fermi level and mass by at most 1%. For Al in 54 atoms of Si, a finer k-mesh moved HSE06's by 3%, 1% and under 1%. The array's shape matters. For 147 dopants in two shapes of cell, scaled to one concentration, r²SCAN's change of gap differed by a median of 0.012 eV (28% of it), and for one in ten by over 0.04 eV, or more than its own size. Between two shapes of cell, for 120 donors and acceptors in r²SCAN, the dopant's effect on the Fermi level differed by a median of 0.006 eV (2% of its depth), and for one in ten by over 0.04 eV (9%). Its effect on the mass differed by under 4% of the mass for nine in ten.", "HSE06, a screened hybrid": {"k_mesh": "2×2×2, through Γ", "spin": "It was run without spin.", "outcome": "Each dopant gives 1 free hole to the host's valence band, or 8.1×10²⁰ cm⁻³.", "undoped_gap_eV": 0.752, "gap_change_eV": -0.137, "conduction_edge": {"shift_eV": 0.071, "weight_kept_percent": 96, "on_the_dopant_percent": 0.8}, "valence_edge": {"shift_eV": 0.208, "weight_kept_percent": 89, "on_the_dopant_percent": 5.4, "split_between": [{"shift_eV": -0.71, "weight_percent": 9}, {"shift_eV": 0.208, "weight_percent": 89}]}, "next_valleys": [{"band": "conduction", "at": "Γ", "from_the_edge_when_undoped_eV": -0.035, "change_eV": 0.001}, {"band": "conduction", "at": "0.81 of the way from Γ to X", "from_the_edge_when_undoped_eV": 0.318, "change_eV": -0.016}], "free_holes": {"with_the_dopant": {"fermi_level_below_the_valence_edge_eV": 0.363, "fermi_level_below_the_conduction_edge_eV": 0.978, "optical_mass_in_electron_masses": 0.289, "unscreened_plasma_energy_eV": 1.97}, "undoped_in_a_uniform_background": {"gap_change_eV": -0.022, "fermi_level_below_the_valence_edge_eV": 0.367, "absorption_edge's_rise_eV": 0.617, "optical_mass_in_electron_masses": 0.289, "unscreened_plasma_energy_eV": 1.97}, "undoped_with_rigid_bands": {"fermi_level_below_the_valence_edge_eV": 0.358, "absorption_edge's_rise_eV": 0.644, "optical_mass_in_electron_masses": 0.291, "unscreened_plasma_energy_eV": 1.96, "states_at_the_fermi_level_per_eV_cm3": 3.7e+21}}, "band_at_the_fermi_surface": {"slope_over_the_undoped_band's": 1.01, "at_each_pair_of_k_points": [1.01, 1.01, 1.01, 1.0], "with_only_the_seven_nearest_put_down_to_the_array": 0.99, "with_the_array's_own_slowing": 0.92, "weight_kept_percent": 85, "on_the_dopant_percent": 6.1, "mostly_in_its_shell": "p", "on_the_replaced_atom_when_undoped_percent": 1.9}, "notes": ["It's given no absorption edge with the dopant, since the conduction band wasn't followed at that transition's k-point.", "In this method the undoped conduction band has another state 0.03 eV further into the gap than the edge that is followed, and so a narrower gap than is given."]}, "r²SCAN, a meta-GGA": {"k_mesh": "6×6×6, through Γ", "spin": "It was run without spin.", "outcome": "Each dopant gives 1 free hole to the host's valence band, or 8.1×10²⁰ cm⁻³.", "undoped_gap_eV": 0.448, "gap_change_eV": -0.104, "conduction_edge": {"shift_eV": 0.07, "weight_kept_percent": 96, "on_the_dopant_percent": 0.9}, "valence_edge": {"shift_eV": 0.174, "weight_kept_percent": 89, "on_the_dopant_percent": 5.4, "split_between": [{"shift_eV": -0.706, "weight_percent": 9}, {"shift_eV": 0.174, "weight_percent": 89}]}, "next_valleys": [{"band": "conduction", "at": "Γ", "from_the_edge_when_undoped_eV": -0.062, "change_eV": 0.002}, {"band": "conduction", "at": "0.81 of the way from Γ to X", "from_the_edge_when_undoped_eV": 0.346, "change_eV": -0.015}], "free_holes": {"with_the_dopant": {"fermi_level_below_the_valence_edge_eV": 0.358, "fermi_level_below_the_conduction_edge_eV": 0.702, "optical_mass_in_electron_masses": 0.29, "unscreened_plasma_energy_eV": 1.96}, "undoped_in_a_uniform_background": {"gap_change_eV": 0.009, "fermi_level_below_the_valence_edge_eV": 0.363, "absorption_edge's_rise_eV": 0.663, "optical_mass_in_electron_masses": 0.289, "unscreened_plasma_energy_eV": 1.96}, "undoped_with_rigid_bands": {"fermi_level_below_the_valence_edge_eV": 0.364, "absorption_edge's_rise_eV": 0.666, "optical_mass_in_electron_masses": 0.288, "unscreened_plasma_energy_eV": 1.97, "states_at_the_fermi_level_per_eV_cm3": 3.7e+21}, "rigid_bands'_change_with_spin_orbit_coupling": {"fermi_level's_depth_eV": 0.09, "optical_mass_percent": 13}}, "band_at_the_fermi_surface": {"slope_over_the_undoped_band's": 0.99, "at_each_pair_of_k_points": [1.0, 1.0, 0.99, 0.99], "with_only_the_seven_nearest_put_down_to_the_array": 0.98, "with_the_array's_own_slowing": 0.91, "weight_kept_percent": 85, "on_the_dopant_percent": 6.3, "mostly_in_its_shell": "p", "on_the_replaced_atom_when_undoped_percent": 1.9}, "notes": ["It's given no absorption edge with the dopant, since the conduction band wasn't followed at that transition's k-point.", "In this method the undoped conduction band has another state 0.06 eV further into the gap than the edge that is followed, and so a narrower gap than is given."]}, "TASK, a meta-GGA made for band gaps": {"k_mesh": "6×6×6, through Γ", "spin": "It was run without spin.", "outcome": "Each dopant gives 1 free hole to the host's valence band, or 8.1×10²⁰ cm⁻³.", "undoped_gap_eV": 0.785, "gap_change_eV": -0.118, "conduction_edge": {"shift_eV": 0.072, "weight_kept_percent": 95, "on_the_dopant_percent": 0.6}, "valence_edge": {"shift_eV": 0.19, "weight_kept_percent": 90, "on_the_dopant_percent": 5.2, "split_between": [{"shift_eV": -0.786, "weight_percent": 9}, {"shift_eV": 0.19, "weight_percent": 90}]}, "next_valleys": [{"band": "conduction", "at": "Γ", "from_the_edge_when_undoped_eV": -0.077, "change_eV": 0.004}, {"band": "conduction", "at": "0.81 of the way from Γ to X", "from_the_edge_when_undoped_eV": 0.439, "change_eV": -0.021}], "free_holes": {"with_the_dopant": {"fermi_level_below_the_valence_edge_eV": 0.391, "fermi_level_below_the_conduction_edge_eV": 1.058, "optical_mass_in_electron_masses": 0.272, "unscreened_plasma_energy_eV": 2.03}, "undoped_in_a_uniform_background": {"gap_change_eV": 0.01, "fermi_level_below_the_valence_edge_eV": 0.4, "absorption_edge's_rise_eV": 0.706, "optical_mass_in_electron_masses": 0.27, "unscreened_plasma_energy_eV": 2.03}, "undoped_with_rigid_bands": {"fermi_level_below_the_valence_edge_eV": 0.401, "absorption_edge's_rise_eV": 0.708, "optical_mass_in_electron_masses": 0.269, "unscreened_plasma_energy_eV": 2.04, "states_at_the_fermi_level_per_eV_cm3": 3.4e+21}}, "band_at_the_fermi_surface": {"slope_over_the_undoped_band's": 0.99, "at_each_pair_of_k_points": [0.99, 0.99, 0.99, 0.99], "with_only_the_seven_nearest_put_down_to_the_array": 0.97, "with_the_array's_own_slowing": 0.9, "weight_kept_percent": 85, "on_the_dopant_percent": 6.3, "mostly_in_its_shell": "p", "on_the_replaced_atom_when_undoped_percent": 1.9}, "notes": ["It's given no absorption edge with the dopant, since the conduction band wasn't followed at that transition's k-point.", "In this method the undoped conduction band has another state 0.08 eV further into the gap than the edge that is followed, and so a narrower gap than is given."]}, "LAK, a meta-GGA made for gaps and bonding": {"k_mesh": "6×6×6, through Γ", "spin": "It was run without spin.", "outcome": "Each dopant gives 1 free hole to the host's valence band, or 8.1×10²⁰ cm⁻³.", "undoped_gap_eV": 0.754, "gap_change_eV": -0.122, "conduction_edge": {"shift_eV": 0.068, "weight_kept_percent": 95, "on_the_dopant_percent": 0.7}, "valence_edge": {"shift_eV": 0.19, "weight_kept_percent": 88, "on_the_dopant_percent": 6.0, "split_between": [{"shift_eV": -0.68, "weight_percent": 10}, {"shift_eV": 0.19, "weight_percent": 88}]}, "next_valleys": [{"band": "conduction", "at": "Γ", "from_the_edge_when_undoped_eV": 0.032, "change_eV": -0.005}, {"band": "conduction", "at": "0.81 of the way from Γ to X", "from_the_edge_when_undoped_eV": 0.3, "change_eV": -0.013}], "free_holes": {"with_the_dopant": {"fermi_level_below_the_valence_edge_eV": 0.349, "fermi_level_below_the_conduction_edge_eV": 0.981, "optical_mass_in_electron_masses": 0.301, "unscreened_plasma_energy_eV": 1.93}, "undoped_in_a_uniform_background": {"gap_change_eV": 0.004, "fermi_level_below_the_valence_edge_eV": 0.357, "absorption_edge's_rise_eV": 0.622, "optical_mass_in_electron_masses": 0.299, "unscreened_plasma_energy_eV": 1.93}, "undoped_with_rigid_bands": {"fermi_level_below_the_valence_edge_eV": 0.358, "absorption_edge's_rise_eV": 0.632, "optical_mass_in_electron_masses": 0.298, "unscreened_plasma_energy_eV": 1.94, "states_at_the_fermi_level_per_eV_cm3": 3.8e+21}}, "band_at_the_fermi_surface": {"slope_over_the_undoped_band's": 0.99, "at_each_pair_of_k_points": [0.99, 0.99, 0.99, 0.99], "with_only_the_seven_nearest_put_down_to_the_array": 0.97, "with_the_array's_own_slowing": 0.89, "weight_kept_percent": 83, "on_the_dopant_percent": 7.0, "mostly_in_its_shell": "p", "on_the_replaced_atom_when_undoped_percent": 1.9}, "notes": ["It's given no absorption edge with the dopant, since the conduction band wasn't followed at that transition's k-point."]}, "agreement": "The methods agree on the number of free carriers. At the undoped lattice the gap narrows in HSE06, r²SCAN, TASK and LAK. Against the rigid bands', the optical mass changes by no more than 8% in HSE06, r²SCAN, TASK and LAK."}, "run_times": ["PBEsol relaxation of a doped cell in VASP, 6 runs (64 atoms): 211 to 295 s each on 8 vCPUs (AMD EPYC, Intel Xeon).", "r²SCAN relaxation of a doped cell in VASP (64 atoms): 599 s on 16 vCPUs (AMD EPYC).", "r²SCAN relaxation of a doped cell in VASP (64 atoms): 965 s on 32 vCPUs (AMD EPYC).", "r²SCAN relaxation of a doped cell in VASP (54 atoms): 510 s on 8 vCPUs (Intel Xeon).", "r²SCAN bands of the doped cell in VASP (54 atoms): 804 s on 16 vCPUs (AMD EPYC).", "r²SCAN stress of the doped cell in VASP (54 atoms): 880 s on 16 vCPUs (AMD EPYC).", "r²SCAN stress of the undoped cell in VASP (54 atoms): 548 s on 16 vCPUs (Intel Xeon).", "r²SCAN bands of the undoped cell in VASP (54 atoms): 612 s on 16 vCPUs (AMD EPYC).", "r²SCAN bands of the undoped cell with carriers in a uniform background in VASP (54 atoms): 536 s on 16 vCPUs (AMD EPYC).", "TASK bands of the doped cell in VASP (54 atoms): 568 s on 16 vCPUs (AMD EPYC).", "TASK bands of the undoped cell in VASP (54 atoms): 396 s on 16 vCPUs (AMD EPYC).", "TASK bands of the undoped cell with carriers in a uniform background in VASP (54 atoms): 630 s on 16 vCPUs (AMD EPYC).", "LAK bands of the doped cell in VASP (54 atoms): 712 s on 16 vCPUs (AMD EPYC).", "LAK bands of the undoped cell in VASP (54 atoms): 914 s on 16 vCPUs (AMD EPYC).", "LAK bands of the undoped cell with carriers in a uniform background in VASP (54 atoms): 804 s on 16 vCPUs (AMD EPYC).", "HSE06 bands of the doped cell in VASP (54 atoms): 2,110 s on 32 vCPUs (AMD EPYC).", "HSE06 bands of the undoped cell in VASP (54 atoms): 1,800 s on 32 vCPUs (AMD EPYC).", "HSE06 bands of the undoped cell with carriers in a uniform background in VASP (54 atoms): 1,578 s on 32 vCPUs (AMD EPYC)."]}